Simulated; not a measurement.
{"formula": "BaWO4", "space_group": "P2_1/m", "property": "effective masses", "method": {"name": "r²SCAN without spin–orbit coupling or phonons, as the bare bands' conductivity masses, averaged over each edge's carriers at 300 K", "program": "The DFT code and BoltzTraP2 26.3.1", "known_error": "In our tests against HSE06 with spin–orbit coupling, r²SCAN's mean masses were 8% off for the electrons of 12 semiconductors and 13% off for the holes of nine, which were mostly too light."}, "notes": ["A carrier's mass is the harmonic mean over directions.", "The distance to the next band is the least at one k-point, among the states within 0.1 eV of the edge.", "Spin–orbit coupling on its heavy atoms can change the masses markedly.", "The remaining notes are on the crystal's structure and ground state.", "The gap in r²SCAN is typically 20 to 30% too narrow, by our tests."], "structure": {"cell": {"a": 4.336, "b": 5.689, "c": 7.541, "beta": 105.26}, "sites": [["Ba", "2e", 0.3186, 0.25, 0.6908], ["W", "2e", 0.1696, 0.25, 0.1836], ["O", "2a", 0, 0, 0], ["O", "2e", 0.5718, 0.25, 0.167], ["O", "4f", 0.1888, 0.0237, 0.3563]], "relaxed_in": "r²SCAN", "starting_structure": "a calculated one from the Materials Project"}, "values": {"electron_mass_mₑ": 1.1, "electron_masses_by_direction_mₑ": {"along b": 0.51, "at 18° from the normal to the ab plane": 1.6, "at 18° from a": 6.7}, "electron_density_of_states_mass_mₑ": 1.6, "effective_density_of_conduction_states_at_300_K_per_cm3": 5.2e+19, "conduction_bottom_at": "Γ", "distance_to_the_next_conduction_band_eV": 0.32, "hole_mass_mₑ": 2.5, "hole_masses_by_direction_mₑ": {"along b": 1.4, "at 4° from the normal to the ab plane": 2.5, "at 4° from a": 10}, "hole_density_of_states_mass_mₑ": 3.0, "effective_density_of_valence_states_at_300_K_per_cm3": 1.3e+20, "valence_top_at": "Γ", "distance_to_the_next_valence_band_eV": 0.5}, "ground_state": {"method": "r²SCAN", "program": "dft", "energy_above_hull_meV_per_atom": 85, "magnetic_order": "none"}, "notes_on_the_results": {"notes": ["The remaining notes are on the crystal's structure and ground state.", "The crystal lies 85 meV per atom above another structure of this formula, one from the Materials Project in space group I4_1/a."]}, "run_times": {"this_property": ["r²SCAN single point with band energies, 5 runs (12 atoms, 48 k-points): from 10 s (bands at 96 k-points) to 17 s (bands at 320 k-points) on 16 vCPUs (AMD EPYC), summing to 67 s.", "BoltzTraP2, band interpolation and Boltzmann transport (12 atoms, 5 bands, 612 irreducible k-points): 6 s on 4 vCPUs (Intel Xeon).", "Together these used 18 vCPU-minutes."]}}